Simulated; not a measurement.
{"formula": "Sr2CaTaO6", "space_group": "C2/m", "property": "magnetic ground state among collinear orders", "method": {"name": "r²SCAN", "program": "dft", "known_error": "On oxides and halides that come out as metals without a U in our tests, it told rightly whether a magnet has a net moment or is an antiferromagnet in 25 of 44, and gave moments to 32 of 38 that have no magnetic order. Its competing phases and elements may have used any of our builds. Put on one zero, their energies agreed within 0.13 meV per atom in nine of ten, but about one magnetic run in fifty ended in another state."}, "notes": ["The moments are spins alone, and a site's is that within a sphere whose radius is about 0.4 of its atom's shortest bond.", "A label such as O1 counts that element's sites, in the structure's order.", "The values with spin–orbit coupling rest on a further run, with no atom moved and the spins started along c. All the others leave it out.", "r²SCAN can give a metal moments that are too large, or that the real one lacks, and can choose the wrong order."], "caution": "Some of these results are doubtful; see the notes after them.", "structure": {"cell": {"a": 10.104, "b": 5.893, "c": 5.895, "beta": 124.76}, "sites": [["Sr", "4i", 0.2471, 0, 0.7289], ["Ca", "2a", 0, 0, 0], ["Ta", "2d", 0, 0.5, 0.5], ["O", "4i", 0.272, 0, 0.1742], ["O", "8j", 0.0552, 0.2646, 0.326]], "relaxed_in": "r²SCAN", "starting_structure": "a calculated one from the Alexandria database"}, "values": {"magnetic_order": "ferromagnetic", "kind_of_order_is_decided_in_this_method": true, "net_moment_μB_per_formula_unit": 1.0, "magnetisation_T": 0.081, "site_moments_μB": {"O1": 0.21, "O2": 0.14}, "spin_polarisation_at_fermi_level_percent": -100, "whole_band_gap_of_the_insulating_spin_eV": 5.07, "with_spin_orbit": {"sizes_of_spin_moments_μB": {"O": 0.16}, "net_spin_moment_μB_per_formula_unit": 1.0}, "without_it_on_the_same_k_points": {"sizes_of_spin_moments_μB": {"O": 0.16}, "net_spin_moment_μB_per_formula_unit": 1.0}, "list_of_orders": [{"order": "parallel spins", "energy_meV_per_magnetic_atom": 0}, {"order": "spins opposed in none of the O1–O1 pairs at 3.47 Å and all at 4.64 Å", "energy_meV_per_magnetic_atom": 4.6}, {"order": "spins opposed in half of the O1–O1 pairs at 3.47 Å and all at 4.64 Å", "energy_meV_per_magnetic_atom": 5.1}, {"order": "spins opposed in half of the O1–O1 pairs at 3.47 Å and none at 4.64 Å", "energy_meV_per_magnetic_atom": 5.6}, {"order": "spins opposed in all of the O1–O1 pairs at 3.47 Å and none at 4.64 Å", "energy_meV_per_magnetic_atom": 6.0}]}, "ground_state": {"method": "r²SCAN", "program": "dft", "energy_above_hull_meV_per_atom": 102}, "notes_on_the_results": {"notes": ["By their coarse meshes of k-points, the list's energies can be several meV off.", "The polarisation is averaged over about 0.1 eV, and is negative since it favours the minority spin.", "This is the lowest state found from 13 collinear starts. The list's distances and energies, per O, are from rougher runs with fewer k-points, on the structure relaxed from parallel spins. With the two compared states relaxed and with the full k-points, the best other state lies 4.4 meV per O higher. The list leaves out further states, from +7.6 up.", "It is a half-metal, with its gap in the majority spin. The crystal's carriers and moments are those of holes in its anions' p bands. A functional without exact exchange spreads such holes too far, and so can a hybrid on the same symmetric structure. A real crystal would probably trap them, on single anions or in bonds between two, and not be a magnetic metal."]}}